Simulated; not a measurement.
{"material": "amorphous SiO₂/largely crystalline HfO₂ with an oxide layer of 75% Ce and 25% Ta", "family": "dipole layers between amorphous silica and largely crystalline hafnia", "design": {"dopant": "Ce", "codopant": "Ta", "share": 25}, "added_cations_1e14_per_cm2": {"Ce": 5.44, "Ta": 1.81}, "method": "Learned potentials made this structure. NEP89 quenched the two films, and PET-MAD relaxed them, and then, with every mass set to 25 u, melted the middle of the stack at 5000 K, held it at 3200 K for 4.5 ps, cooled it to 1400 K in 9 ps and then to 100 K, and relaxed it. r²SCAN at 500 eV (PAW, Γ point, dipole correction) then relaxed it for up to 12 steps, towards 0.12 eV/Å. Atoms tagged 0 stayed where the potentials put them, and those tagged 2 moved as one body. The undoped stacks' and crystalline oxides' values were calculated beforehand in the DFT code, with the same PAW files. A threshold shift is the vacuum step of a blank, which is the same stack with a layer of HfO₂, less this stack's.", "check_against_measurements": "This method missed its check: for six elements, differences between mean shifts were 0.32 V off, where 0.25 was allowed and predicting no change gives 0.44. That supports a large change's direction, and not its size. The other quantities are unchecked. No measured shift was compared for Ce.", "limits": "There is no silicon channel, gate metal or fixed charge, and the layer was put at the interface by hand. The potentials have no explicit long-range electrostatics. PET-MAD's energies favour large dipoles more than r²SCAN's do, so it probably exaggerates differences between layers. The slab's free faces can set its gap. The melt's height is fixed by an assumed volume for each oxide, which the added thickness mostly repeats.", "note": "This is one small glass. Its step scatters from glass to glass by 0.6 to 1.2 V, depending on the layer, so only the mean of many is a prediction. A state's shares are as the DFT code divides it among the atoms, and another division would give other shares.", "zero_of_the_shifts": "The blank only adds HfO₂ to HfO₂, which should shift nothing, yet its vacuum step lies 0.26 ± 0.05 V from that of the stack with no layer, for an unknown cause. So the zero of these shifts is unsure by about that much, and those from the blank were mostly more negative than the measured ones.", "threshold_shift_of_all_cells_V": {"mean": -0.373, "standard_error": 0.055, "cells": 120, "mean_from_the_stack_with_no_layer": -0.098}, "r2SCAN": {"vacuum_step_hafnia_less_silica_eV": -0.623, "slab_gap_eV": 1.318, "highest_filled_state_shares": {"O": 0.93, "Si": 0.0, "Hf": 0.05, "Ce": 0.02, "Ta": 0.0}, "lowest_empty_state_shares": {"O": 0.04, "Si": 0.0, "Hf": 0.0, "Ce": 0.96, "Ta": 0.0}, "threshold_shift_V": -1.231, "largest_force_left_eV_per_angstrom": 0.084, "dopants": {"Ce": {"effective_coordination_number": 5.18, "oxygen_bond_angstrom": 2.246, "share_of_its_oxygens_on_Si": 0.38, "share_of_its_oxygens_on_Hf": 0.5}, "Ta": {"effective_coordination_number": 5.26, "oxygen_bond_angstrom": 1.964, "share_of_its_oxygens_on_Si": 0.08, "share_of_its_oxygens_on_Hf": 0.67}}, "Si_O_Si_bridges": 43, "oxygens_on_one_Si": 10, "O_O_bonds": 0}, "structure_from_the_learned_potentials": {"cell_angstrom": [10.5, 10.5, 30.0], "elements": "O O O O O O O O O O Si O O Si O Si O Si Si Si O O Si O Si Si O O O O O O O O O Si Si Si Si O O O O Si Si Si Si O O O O O O Si O Si Si Si O Si Si O O O Si O O O O O O O Hf O O Hf O O O Hf Hf O Hf O Hf Hf Hf Hf O Hf O O Hf O O O Hf Hf Hf O O O O O O O O O O O O Hf Hf O Hf Hf O O O Hf O O Hf O O O O O Hf O O O O O O Hf O O Hf O O O O Hf O O Ce O O O Ce O O Ta O O O O O O O Ce Ce O Ce O Ta O Ce", "tags": "0000001010011001100101110011100000010111111100110101001010111010101111111112112222111122112121221122222111122212112212111111212121221221221122221111111111111111111111111", "positions_angstrom": [[5.554, 1.892, 6.463], [6.562, 4.452, 5.955], [10.26, 9.547, 7.9], [0.335, 1.472, 9.019], [4.855, 10.169, 7.828], [3.696, 0.195, 5.487], [0.146, 5.249, 12.692], [0.95, 10.071, 5.574], [2.514, 8.609, 14.849], [6.982, 8.707, 7.928], [5.445, 3.518, 6.757], [10.474, 4.099, 17.453], [4.163, 0.979, 11.91], [2.313, 3.588, 6.391], [0.058, 5.784, 8.166], [3.457, 6.822, 9.455], [1.382, 4.904, 10.498], [0.138, 5.9, 6.552], [1.889, 1.726, 8.623], [1.512, 9.24, 11.703], [4.656, 7.613, 8.733], [1.9, 7.203, 9.307], [1.549, 4.544, 12.105], [7.978, 3.805, 9.965], [2.177, 0.62, 5.947], [10.296, 10.442, 9.229], [7.271, 3.815, 12.551], [5.922, 7.385, 15.13], [9.135, 2.018, 11.68], [8.821, 9.131, 5.87], [3.919, 3.954, 6.299], [5.776, 3.847, 8.347], [0.394, 7.495, 6.202], [2.238, 0.575, 7.555], [6.264, 9.827, 5.687], [4.583, 9.899, 11.584], [7.304, 8.705, 6.315], [3.352, 2.269, 11.311], [0.682, 6.109, 9.616], [2.732, 5.204, 12.977], [8.829, 10.492, 9.914], [6.082, 5.465, 10.301], [1.321, 10.206, 12.986], [4.536, 5.036, 10.504], [7.601, 5.665, 6.397], [6.919, 4.729, 9.151], [8.27, 0.621, 11.316], [5.267, 9.11, 12.838], [7.612, 5.646, 8.02], [3.124, 9.114, 11.394], [9.173, 5.46, 5.951], [8.116, 10.036, 12.481], [2.057, 3.175, 7.938], [10.387, 9.056, 6.358], [0.767, 9.756, 10.369], [5.102, 0.3, 6.343], [6.318, 4.548, 13.647], [5.566, 8.991, 8.693], [3.722, 5.254, 9.078], [1.488, 9.909, 14.595], [7.798, 2.925, 11.331], [7.103, 7.134, 5.86], [3.886, 6.505, 11.046], [1.957, 2.213, 5.525], [10.188, 6.785, 12.189], [1.336, 4.87, 6.041], [5.491, 9.576, 10.236], [7.296, 5.073, 14.844], [5.358, 10.499, 18.285], [9.981, 6.682, 10.553], [2.836, 1.681, 9.904], [6.914, 1.549, 11.04], [4.797, 3.478, 18.183], [6.609, 2.53, 18.701], [4.242, 8.473, 17.085], [1.36, 7.246, 22.981], [8.392, 7.062, 20.912], [8.988, 7.264, 13.113], [8.36, 5.881, 24.456], [10.11, 4.581, 24.085], [4.863, 1.997, 22.984], [4.863, 5.878, 24.453], [10.037, 5.934, 20.304], [8.361, 1.483, 20.871], [1.438, 3.178, 18.634], [8.609, 3.362, 18.209], [6.608, 9.83, 24.083], [6.613, 4.585, 24.084], [8.395, 4.712, 19.831], [5.115, 8.472, 19.03], [6.609, 8.357, 22.691], [1.36, 1.94, 20.825], [1.359, 1.995, 22.985], [3.248, 3.642, 19.556], [1.359, 8.686, 24.506], [8.358, 0.628, 24.46], [2.976, 0.677, 20.425], [10.194, 0.715, 20.34], [10.108, 9.832, 24.084], [3.111, 3.107, 22.699], [10.11, 3.107, 22.697], [8.357, 8.687, 24.503], [4.864, 3.438, 24.51], [10.123, 2.15, 18.907], [0.62, 6.794, 16.167], [5.593, 5.845, 12.964], [4.825, 1.498, 20.784], [4.857, 0.628, 24.456], [10.11, 8.357, 22.694], [3.11, 8.358, 22.694], [10.363, 7.166, 18.799], [8.36, 7.245, 22.978], [3.165, 5.549, 20.282], [2.885, 6.702, 18.651], [4.859, 7.246, 22.979], [3.111, 4.581, 24.086], [1.119, 4.68, 19.991], [1.361, 5.877, 24.454], [4.843, 7.06, 20.735], [6.728, 6.017, 20.27], [1.436, 7.015, 20.906], [1.318, 9.944, 20.859], [2.587, 7.274, 16.642], [2.857, 3.603, 17.106], [8.361, 3.438, 24.51], [1.628, 8.959, 17.46], [10.108, 5.829, 22.498], [6.398, 9.285, 20.255], [8.36, 1.995, 22.985], [3.35, 9.352, 19.577], [1.36, 3.435, 24.513], [3.103, 0.58, 22.499], [2.465, 1.278, 18.521], [3.11, 5.83, 22.499], [10.106, 0.579, 22.5], [1.399, 8.493, 19.495], [4.86, 8.686, 24.507], [6.607, 0.58, 22.499], [6.624, 0.708, 20.118], [8.058, 2.366, 16.513], [1.357, 0.627, 24.458], [6.612, 5.83, 22.496], [6.613, 3.108, 22.696], [3.109, 9.833, 24.084], [0.018, 9.64, 15.262], [3.437, 6.031, 15.32], [3.488, 0.055, 16.989], [7.861, 0.284, 18.357], [6.478, 6.986, 18.402], [2.27, 0.68, 15.276], [3.108, 3.728, 14.959], [1.041, 7.754, 12.227], [4.346, 3.562, 11.108], [6.825, 1.022, 16.972], [8.185, 5.112, 17.182], [10.184, 9.682, 19.046], [5.279, 4.754, 19.775], [7.025, 10.25, 15.597], [5.104, 3.609, 14.183], [1.033, 3.989, 14.91], [5.391, 4.929, 16.96], [9.8, 8.698, 17.067], [9.938, 5.159, 15.576], [5.004, 1.888, 16.688], [7.425, 8.71, 14.038], [2.066, 2.932, 12.146], [6.727, 6.185, 16.454], [8.322, 7.486, 16.049], [4.001, 7.118, 13.488]]}, "structure_after_r2SCAN": {"cell_angstrom": [10.5, 10.5, 30.0], "elements": "O O O O O O O O O O Si O O Si O Si O Si Si Si O O Si O Si Si O O O O O O O O O Si Si Si Si O O O O Si Si Si Si O O O O O O Si O Si Si Si O Si Si O O O Si O O O O O O O Hf O O Hf O O O Hf Hf O Hf O Hf Hf Hf Hf O Hf O O Hf O O O Hf Hf Hf O O O O O O O O O O O O Hf Hf O Hf Hf O O O Hf O O Hf O O O O O Hf O O O O O O Hf O O Hf O O O O Hf O O Ce O O O Ce O O Ta O O O O O O O Ce Ce O Ce O Ta O Ce", "tags": "0000001010011001100101110011100000010111111100110101001010111010101111111112112222111122112121221122222111122212112212111111212121221221221122221111111111111111111111111", "positions_angstrom": [[5.554, 1.892, 6.463], [6.562, 4.452, 5.955], [10.26, 9.547, 7.9], [0.335, 1.472, 9.019], [4.855, 10.169, 7.828], [3.696, 0.195, 5.487], [0.191, 5.286, 12.672], [0.95, 10.071, 5.574], [2.61, 8.718, 14.701], [6.982, 8.707, 7.928], [5.445, 3.518, 6.757], [10.589, 4.236, 17.312], [4.191, 0.991, 11.895], [2.313, 3.588, 6.391], [0.058, 5.784, 8.166], [3.46, 6.812, 9.433], [1.378, 4.893, 10.473], [0.138, 5.9, 6.552], [1.889, 1.726, 8.623], [1.561, 9.251, 11.64], [4.656, 7.613, 8.733], [1.909, 7.196, 9.277], [1.572, 4.54, 12.077], [8.017, 3.81, 9.906], [2.177, 0.62, 5.947], [10.296, 10.442, 9.229], [7.378, 3.871, 12.479], [5.945, 7.414, 14.991], [9.182, 2.031, 11.618], [8.821, 9.131, 5.87], [3.919, 3.954, 6.299], [5.776, 3.847, 8.347], [0.394, 7.495, 6.202], [2.238, 0.575, 7.555], [6.264, 9.827, 5.687], [4.612, 9.923, 11.548], [7.304, 8.705, 6.315], [3.372, 2.271, 11.284], [0.692, 6.109, 9.599], [2.779, 5.207, 12.898], [8.82, 10.497, 9.875], [6.097, 5.467, 10.299], [1.38, 10.278, 12.866], [4.55, 5.045, 10.501], [7.601, 5.665, 6.397], [6.919, 4.729, 9.151], [8.294, 0.653, 11.268], [5.297, 9.146, 12.801], [7.612, 5.646, 8.02], [3.168, 9.122, 11.327], [9.173, 5.46, 5.951], [8.164, 10.068, 12.424], [2.057, 3.175, 7.938], [10.387, 9.056, 6.358], [0.782, 9.73, 10.324], [5.102, 0.3, 6.343], [6.391, 4.599, 13.545], [5.566, 8.991, 8.693], [3.736, 5.245, 9.07], [1.564, 10.006, 14.472], [7.853, 2.944, 11.275], [7.103, 7.134, 5.86], [3.894, 6.519, 11.019], [1.957, 2.213, 5.525], [10.246, 6.819, 12.155], [1.336, 4.87, 6.041], [5.533, 9.593, 10.221], [7.374, 5.17, 14.71], [5.502, 10.624, 18.086], [10.006, 6.708, 10.534], [2.857, 1.665, 9.888], [6.941, 1.584, 11.006], [4.902, 3.565, 18.053], [6.743, 2.636, 18.512], [4.346, 8.564, 16.912], [1.509, 7.411, 22.755], [8.532, 7.206, 20.676], [9.053, 7.303, 13.075], [8.508, 6.045, 24.231], [10.259, 4.746, 23.86], [5.011, 2.162, 22.758], [5.011, 6.042, 24.227], [10.172, 6.064, 20.102], [8.508, 1.652, 20.634], [1.56, 3.291, 18.492], [8.733, 3.461, 18.052], [6.757, 9.994, 23.857], [6.762, 4.749, 23.858], [8.525, 4.834, 19.644], [5.264, 8.603, 18.845], [6.757, 8.522, 22.465], [1.495, 2.087, 20.585], [1.508, 2.16, 22.759], [3.374, 3.742, 19.424], [1.508, 8.851, 24.28], [8.507, 0.793, 24.234], [3.128, 0.813, 20.208], [10.334, 0.846, 20.142], [10.257, 9.996, 23.858], [3.26, 3.271, 22.474], [10.259, 3.272, 22.472], [8.506, 8.851, 24.277], [5.012, 3.602, 24.284], [10.261, 2.237, 18.672], [0.699, 6.891, 15.978], [5.636, 5.867, 12.847], [4.972, 1.65, 20.547], [5.005, 0.792, 24.23], [10.259, 8.522, 22.468], [3.259, 8.523, 22.468], [10.499, 7.297, 18.594], [8.508, 7.41, 22.753], [3.296, 5.672, 20.102], [2.978, 6.807, 18.461], [5.008, 7.41, 22.753], [3.26, 4.746, 23.86], [1.253, 4.814, 19.812], [1.51, 6.041, 24.228], [4.984, 7.214, 20.515], [6.873, 6.13, 20.094], [1.568, 7.152, 20.692], [1.476, 10.095, 20.665], [2.657, 7.381, 16.508], [2.972, 3.707, 16.973], [8.51, 3.603, 24.284], [1.734, 9.078, 17.282], [10.256, 5.993, 22.272], [6.585, 9.415, 20.028], [8.509, 2.159, 22.76], [3.495, 9.487, 19.369], [1.508, 3.6, 24.287], [3.251, 0.744, 22.273], [2.621, 1.4, 18.311], [3.259, 5.995, 22.274], [10.254, 0.744, 22.274], [1.541, 8.638, 19.316], [5.008, 8.85, 24.281], [6.756, 0.744, 22.274], [6.77, 0.843, 19.928], [8.181, 2.514, 16.319], [1.506, 0.791, 24.232], [6.76, 5.994, 22.27], [6.762, 3.273, 22.47], [3.257, 9.997, 23.858], [0.097, 9.72, 15.119], [3.485, 6.095, 15.199], [3.637, 0.165, 16.785], [8.007, 0.405, 18.128], [6.605, 7.095, 18.212], [2.339, 0.792, 15.125], [3.199, 3.754, 14.842], [1.105, 7.774, 12.191], [4.368, 3.561, 11.086], [6.949, 1.163, 16.772], [8.309, 5.219, 17.012], [10.307, 9.792, 18.889], [5.403, 4.89, 19.581], [7.108, 10.361, 15.42], [5.211, 3.62, 14.058], [1.108, 3.974, 14.774], [5.483, 5.018, 16.82], [9.885, 8.812, 16.947], [10.04, 5.212, 15.41], [5.108, 2.001, 16.51], [7.461, 8.732, 13.948], [2.084, 2.928, 12.112], [6.814, 6.27, 16.331], [8.341, 7.643, 15.902], [4.042, 7.153, 13.394]]}, "run_times": ["melt and quench of 2 cells with the learned potential PET-MAD, 64 runs (169 atoms): 2,068 to 5,326 s each on 4 vCPUs (AMD EPYC, Intel Xeon).", "r²SCAN relaxation, 127 runs (169 atoms): 461 to 5,617 s each on 16 vCPUs (AMD EPYC, Intel Xeon).", "HSE06 single point, 4 runs (169 atoms): 771 to 1,297 s each on 16 vCPUs (AMD EPYC, Intel Xeon)."]}